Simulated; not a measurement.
{"formula": "MnPt2Cu", "space_group": "P4/mmm", "property": "relaxed structure and formation energy", "method": {"name": "r²SCAN", "program": "our DFT code", "known_error": "On magnetic metals in our tests, it missed measured formation enthalpies by 0.08 eV per atom and volumes by 2% on average. Its competing phases and elements may have used any of our builds. Put on one zero, their energies agreed within 0.13 meV per atom in nine of ten, but about one magnetic run in fifty ended in another state."}, "notes": ["The hull is built from a list of measured and predicted phases of these elements, in the same method. Most of those were relaxed by a learned potential and then loosely by DFT, which in a few left the potential's cell as it was.", "In our tests the cohesive energies of 22 transition metals missed by 0.4 eV per atom on average, and a compound carries its elements' errors in proportion.", "The states at the Fermi level are averaged over about 0.1 eV.", "The formation energy is relative to antiferromagnetic δ-Mn (lower in r²SCAN than its usual form), fcc Pt and fcc Cu.", "r²SCAN can give a metal moments that are too large, or that the real one lacks, and can choose the wrong order."], "structure": {"cell": {"a": 2.801, "c": 7.168}, "sites": [["Mn", "1a", 0, 0, 0], ["Pt", "2h", 0.5, 0.5, 0.2559], ["Cu", "1b", 0, 0, 0.5]], "relaxed_in": "r²SCAN", "before_relaxation": {"source": "a calculated one from the Alexandria database", "space_group": "P4/mmm", "cell": {"a": 3.174, "c": 5.712}, "sites": [["Mn", "1a", 0, 0, 0], ["Pt", "2h", 0.5, 0.5, 0.2528], ["Cu", "1b", 0, 0, 0.5]]}}, "values": {"formation_energy_eV_per_atom": -0.473, "energy_above_hull_meV_per_atom": 19, "cohesive_energy_eV_per_atom": 5.09, "band_gap_eV": 0.0, "states_at_fermi_level_per_eV_per_atom": 0.34, "unenhanced_sommerfeld_coefficient_mJ_per_K2_per_mol_of_atoms": 0.8, "density_g_per_cm3": 15.02, "volume_Å3_per_atom": 14.06, "magnetic_order": "antiferromagnetic", "kind_of_order_is_decided_in_this_method": true, "net_moment_μB_per_formula_unit": 0.0, "formation_energy_with_spin_orbit_eV_per_atom": -0.452, "band_gap_with_spin_orbit_eV": 0.0, "states_at_fermi_level_with_spin_orbit_per_eV_per_atom": 0.38, "dimensions_of_bonding": 3, "is_polar": false, "nearest_neighbours_Å": {"Pt–Cu": 2.64, "Mn–Pt": 2.7}, "neighbours": {"Mn": "8 Pt at 2.70 Å and 4 Mn at 2.80 Å [cuboctahedron]", "Pt": "4 Cu at 2.64 Å, 4 Mn at 2.70 Å and 4 Pt at 2.80 Å [cuboctahedron]", "Cu": "8 Pt at 2.64 Å and 4 Cu at 2.80 Å [cuboctahedron]"}, "shortest_distances_of_other_pairs_Å": {"Mn–Cu": 3.58}, "lowest_mixture_of_other_formulas": [{"formula": "Mn2Pt5Cu", "space_group": "I4/mmm", "share_of_atoms": 0.5, "formation_energy_eV_per_atom": -0.505, "structure_is_by_analogy": true}, {"formula": "PtCu3", "space_group": "Pm-3m", "share_of_atoms": 0.25, "formation_energy_eV_per_atom": -0.158, "structure_is_from": "the Materials Project"}, {"formula": "MnPt", "space_group": "P4/mmm", "share_of_atoms": 0.25, "formation_energy_eV_per_atom": -0.76, "structure_is_from": "the Materials Project"}], "energy_above_that_mixture_meV_per_atom": 9}, "notes_on_the_results": {"notes": ["A learned potential took the first steps in at least one of the crystal's relaxations, and DFT finished the one that gave this structure. The crystal may be unstable against a distortion of lower symmetry.", "The values with spin–orbit coupling rest on a further run, with no atom moved and the spins started along c. All the others leave it out. In our tests on six compounds, our DFT code and VASP differed by 0.01 eV per atom on average in the coupling's effect on the formation energy. The coupling's change in the states at the Fermi level is only rough, above all near a band's edge, since its tetrahedra aren't corrected for the bands' curvature.", "The relaxed crystal is far from the starting structure.", "The crystal lies 19 meV per atom above another structure of this formula, one from OQMD in space group P4/mmm too but with its atoms arranged differently. That structure has a formation energy of −0.491 eV per atom and 14.1 Å³ per atom, and is listed with 4 atoms in its primitive cell. On its own mesh of k-points, that structure's gap is zero in r²SCAN.", "The search for the ground state also went on from the structure and moments of another calculation of this crystal, which had ended lower than its usual starts, and whose times aren't counted here. That calculation began from its own structure, in space group P4/mmm, which may have been a measured one."]}, "run_times": {"relaxation_and_ground_state": ["The learned potential PET-OMat, first guess at the structure, which DFT may not use (4 atoms): 8 s on 4 vCPUs (Intel Xeon).", "Our DFT code, r²SCAN single point, 22 runs (spin-polarised): from 7 s (4 atoms, 150 k-points) to 40 s (16 atoms, 128 k-points, light settings) on 4 vCPUs (Intel Xeon), summing to 5.6 min.", "Our DFT code, r²SCAN relaxation (4 atoms, 648 k-points, spin-polarised, 7 steps): 18 s on 4 vCPUs (Intel Xeon).", "Our DFT code, r²SCAN relaxation, 6 runs (spin-polarised): from 8 s (4 atoms, 3,600 k-points, 5 steps) to 25 s (8 atoms, 400 k-points, 13 steps) on 16 vCPUs, summing to 92 s.", "Our DFT code, r²SCAN single point, 5 runs (16 atoms, spin-polarised): from 16 s (49 k-points) to 80 s (400 k-points) on 4 vCPUs (Intel Xeon), summing to 4.3 min.", "Our DFT code, r²SCAN relaxation, 3 runs (16 atoms, 200 k-points, spin-polarised): from 41 s (3 steps) to 68 s (7 steps) on 4 vCPUs (Intel Xeon), summing to 2.8 min.", "Our DFT code, r²SCAN single point with band energies (16 atoms, 400 k-points, bands at 119 k-points, spin-polarised): 74 s on 4 vCPUs (Intel Xeon).", "Our DFT code, r²SCAN single point with density of states (16 atoms, 81 k-points, 648-point k-mesh for the density of states, spin-polarised): 54 s on 4 vCPUs (Intel Xeon).", "Our DFT code, r²SCAN+SOC single point with density of states (16 atoms, 81 k-points, 648-point k-mesh for the density of states): 19 min on 4 vCPUs (Intel Xeon).", "Together these used 2.7 vCPU-hours."]}}